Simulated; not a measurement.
{"formula": "Hf2Ir5Pt", "space_group": "Pbam", "property": "electric field gradients and quadrupole couplings", "method": {"name": "r²SCAN", "program": "dft", "known_error": "These runs use's own PAW data, which differ from the ground state's."}, "notes": ["The gradients are for atoms at rest. Vzz is the tensor's principal value of largest size. A coupling is the size of eQVzz/h, for the isotope's tabulated quadrupole moment Q (Stone, IAEA, INDC(NDS)-0833, 2021). A site's number counts its element's sites in the structure's order.", "Spin–orbit coupling is left out, which can move the gradients at and beside Hf, Ir and Pt. In our tests it moved some heavy elements' by next to nothing, and Bi's in Bi₂Se₃ by over half.", "We haven't compared a gradient at Pt with measurement, so the known error doesn't cover it."], "caution": "Some of these results are doubtful; see the notes after them.", "structure": {"cell": {"a": 5.579, "b": 11.167, "c": 3.957}, "sites": [["Hf", "4g", 0.2456, 0.1267, 0], ["Ir", "2b", 0, 0, 0.5], ["Ir", "4g", 0.2493, 0.3741, 0], ["Ir", "4h", 0.0023, 0.7516, 0.5], ["Pt", "2d", 0, 0.5, 0.5]], "relaxed_in": "r²SCAN", "starting_structure": "a guess, made by putting other elements into another crystal's structure, and relaxing or resizing it with learned potentials"}, "values": {"sites": {"Hf": {"Vzz_1e21_V_per_m2": null}, "Ir1": {"Vzz_1e21_V_per_m2": -6.31, "asymmetry": 0.31, "Vzz_axis": "at 18° to its shortest bond (to Ir)", "isotope": "191Ir", "quadrupole_coupling_size_MHz": 125, "highest_NQR_line_MHz": 63.3}, "Ir2": {"Vzz_1e21_V_per_m2": -3.91, "asymmetry": 0.37, "Vzz_axis": "along c", "isotope": "191Ir", "quadrupole_coupling_size_MHz": 77.2, "highest_NQR_line_MHz": 39.5}, "Ir3": {"Vzz_1e21_V_per_m2": -3.99, "asymmetry": 0.55, "Vzz_axis": "at 62° to its shortest bond (to Ir)", "isotope": "191Ir", "quadrupole_coupling_size_MHz": 78.8, "highest_NQR_line_MHz": 41.3}, "Pt": {"Vzz_1e21_V_per_m2": -2.86, "asymmetry": 0.31}}}, "ground_state": {"method": "r²SCAN", "program": "dft", "energy_above_hull_meV_per_atom": 0, "magnetic_order": "none"}, "notes_on_the_results": {"notes": ["In 10²¹ V/m², Vzz comes out as −0.68 (asymmetry 0.94) at Hf. That isn't given as a value, since it changes much with the k-points.", "At Ir1, a coarser mesh of k-points changes the gradient by 5%.", "By Löwdin's projections in the DFT code, Ir1's d orbitals hold 7.94 electrons, and dxy + dx²−y² − (dxz + dyz)/2 − dz² is +0.06, with z along the axis of Vzz; Ir2's d orbitals hold 7.94 electrons, and dxy + dx²−y² − (dxz + dyz)/2 − dz² is +0.07, with z along the axis of Vzz; Ir3's d orbitals hold 7.92 electrons, and dxy + dx²−y² − (dxz + dyz)/2 − dz² is +0.07, with z along the axis of Vzz. These counts move charge from anions to cations, so they compare only between sites with like neighbours, and to about 0.03 electron. A positive imbalance makes Vzz more positive, but uneven p orbitals, which aren't counted, often outweigh it.", "The gradient at Pt is what is left of large parts that cancel.", "The gradient at Ir1, Ir2 and Ir3 is less sure than the known error says.", "At Pt, a coarser mesh of k-points may change the gradient by up to a quarter, or by 0.04 × 10²¹ V/m² where it is small.", "Where the asymmetry is near 1, Vzz's sign and axis say little."]}, "run_times": {"this_property": ["r²SCAN single point with electric field gradients (16 atoms, 704 k-points): 2.2 min on 4 vCPUs (Intel Xeon).", "r²SCAN single point with electric field gradients on a coarser k-mesh as a check (16 atoms, 378 k-points): 2.1 min on 4 vCPUs (Intel Xeon).", "r²SCAN single point (16 atoms, 378 k-points): 28 s on 16 vCPUs (AMD EPYC).", "Together these used 25 vCPU-minutes."]}}